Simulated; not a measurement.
{"formula": "HfRhIrGa", "space_group": "I-4m2", "property": "electric field gradients and quadrupole couplings", "method": {"name": "r²SCAN", "program": "dft", "known_error": "These runs use's own PAW data, which differ from the ground state's."}, "notes": ["The gradients are for atoms at rest. Vzz is the tensor's principal value of largest size. A coupling is the size of eQVzz/h, for the isotope's tabulated quadrupole moment Q (Stone, IAEA, INDC(NDS)-0833, 2021).", "Spin–orbit coupling is left out, which can move the gradients at and beside Hf and Ir. In our tests it moved some heavy elements' by next to nothing, and Bi's in Bi₂Se₃ by over half."], "caution": "Some of these results are doubtful; see the notes after them.", "values": {"sites": {"Hf": {"Vzz_1e21_V_per_m2": -4.08, "asymmetry": 0.0, "isotope": "177Hf", "quadrupole_coupling_size_MHz": 332, "highest_NQR_line_MHz": 71.2}, "Rh": {"Vzz_1e21_V_per_m2": 2.66, "asymmetry": 0.0}, "Ir": {"Vzz_1e21_V_per_m2": 9.85, "asymmetry": 0.0, "Vzz_axis": "along c", "isotope": "191Ir", "quadrupole_coupling_size_MHz": 194, "highest_NQR_line_MHz": 97.1}, "Ga": {"Vzz_1e21_V_per_m2": 0.7, "asymmetry": 0.0, "isotope": "69Ga", "quadrupole_coupling_size_MHz": 2.9, "highest_NQR_line_MHz": 1.45}}}, "structure": {"cell": {"a": 4.204, "c": 6.988}, "sites": [["Hf", "2a", 0, 0, 0], ["Rh", "2c", 0, 0.5, 0.25], ["Ir", "2d", 0, 0.5, 0.75], ["Ga", "2b", 0, 0, 0.5]], "relaxed_in": "r²SCAN", "starting_structure": "a calculated one from the Alexandria database"}, "ground_state": {"method": "r²SCAN", "program": "dft", "energy_above_hull_meV_per_atom": 0, "magnetic_order": "none"}, "notes_on_the_results": {"notes": ["By Löwdin's projections in the DFT code, Ir's d orbitals hold 8.04 electrons, and dxy + dx²−y² − (dxz + dyz)/2 − dz² is −0.05, with z along the axis of Vzz. These counts move charge from anions to cations, so they compare only between sites with like neighbours, and to about 0.03 electron. A positive imbalance makes Vzz more positive, but uneven p orbitals, which aren't counted, often outweigh it.", "The gradient at Ir is less sure than the known error says.", "At Hf, Rh and Ga, a coarser mesh of k-points may change the gradient by up to a quarter, or by 0.04 × 10²¹ V/m² where it is small.", "The remaining notes are on the crystal's structure and ground state.", "The crystal's relaxation began in space group F-43m with 4 atoms in the primitive cell, and didn't keep that symmetry."]}, "run_times": {"this_property": ["r²SCAN single point with electric field gradients (8 atoms, 3,136 k-points): 2.1 min on 4 vCPUs (Intel Xeon).", "r²SCAN single point with electric field gradients on a coarser k-mesh as a check (8 atoms, 1,452 k-points): 28 s on 4 vCPUs (Intel Xeon).", "r²SCAN single point (8 atoms, 1,728 k-points): 2.2 min on 4 vCPUs (Intel Xeon).", "Together these used 19 vCPU-minutes."]}}